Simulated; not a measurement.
{"formula": "Mo2Rh3Zn", "space_group": "P4/mmm", "property": "optical response and colour of a metal", "method": {"name": "r²SCAN", "program": "dft", "known_error": "In our tests on 21 metals, its reflectance near 633 nm missed the measured one by 4 percentage points in the median, but by 19 to 28 in copper, TiN and AuAl₂, and in an earlier test by 38 in VN."}, "notes": ["The spectrum is that of independent particles, without local fields or spin–orbit coupling. The free electrons' damping isn't calculated, but taken as 0.1 eV. The transitions between bands are smeared by 0.1 eV, and their lifetimes, which would smooth peaks and dips, are left out.", "A reflectance is a flat surface's at normal incidence, and the colour is that of its mirror reflection in daylight. They and ε are means over polarisations. The film is free-standing and has that mean ε, and the sunlight is AM1.5G. The sphere is far smaller than the wavelength, and a value for a range is a mean over photon energy.", "The lowest plasmon is taken as the first energy at which ε₁ rises through zero with an ε₂ under 2, or under 5 if that zero is sharp. The strongest peak of energy loss can lie far higher. Over 8 eV ε₁ often grazes zero, so the plasmon can be many eV wide, and another zero could have counted. Its energy hasn't been tested against measurement."], "structure": {"cell": {"a": 2.775, "c": 10.999}, "sites": [["Mo", "2g", 0, 0, 0.1751], ["Rh", "1c", 0.5, 0.5, 0], ["Rh", "2h", 0.5, 0.5, 0.3407], ["Zn", "1b", 0, 0, 0.5]], "relaxed_in": "r²SCAN", "starting_structure": "a calculated one from the Alexandria database"}, "values": {"unscreened_plasma_energy_of_free_electrons_eV": 6.4, "least_unscreened_plasma_energy_over_polarisations_eV": 5.81, "polarisation_of_plasmon_and_onset": "across c", "lowest_plasmon_eV": 10.69, "interband_onset_eV": null, "reflectance_percent": {"450 nm": 65, "550 nm": 64, "633 nm": 64, "650 nm": 64}, "permittivity_at_633_nm": {"ε1": -2.4, "ε2": 37}, "interband_ε2": {"0.5 eV": 47, "0.75 eV": 40, "1 eV": 40, "1.25 eV": 39, "1.5 eV": 46, "2 eV": 36, "3 eV": 23, "5 eV": 8.9}, "plasmonic_quality_−ε1/ε2_at_633_nm": 0.07, "colour_CIELAB": {"L*": 84, "a*": 0, "b*": 0, "C*": 0}, "sunlight_absorbed_by_an_opaque_piece_percent": 33, "daylight_through_a_10_nm_film_percent": 11, "width_of_hyperbolic_range_eV": 0.0, "absorption_of_a_small_sphere_in_water_um2_per_um3": {"400 to 700 nm": 8.6, "700 to 1350 nm": 3.3}, "mean_interband_ε2_from_800_to_2500_nm": 42}, "ground_state": {"method": "r²SCAN", "program": "dft", "energy_above_hull_meV_per_atom": 6, "magnetic_order": "none"}, "notes_on_the_results": {"notes": ["The free electrons' plasma energy is 6.40 eV (6.7 across c and 5.8 along c). The plasmon is given for light polarised across c, where the crystal conducts best. That polarisation's ε₁ first rises through zero at 1.21 eV, but with an ε₂ of 41 that is too damped to count as a plasmon. The lowest zero that is sharp, or has little loss, is the plasmon at 10.69 eV.", "For light polarised across c, the ε₂ of the transitions between bands is already over 1 at 0.3 eV, the lowest energy that is looked at, so no onset is given. A clear window, in which it stays under 1 just above the plasmon, is looked for only where the plasmon lies under 5 eV.", "The absorption of a small sphere of it in water has no strong, clear peak between 0.5 and 5 eV, but rises to 46 μm² per μm³ by 5 eV. The sphere's plasmon needs ε₁ near −3.5 and a small ε₂.", "From 1.38 eV to 1.59 eV, ε₁ is negative for one polarisation and positive for another, and that is the widest of several such stretches. But to count as hyperbolic it has to be larger in size than ε₂ in both, and no such range is 0.05 eV wide. Within that stretch it comes nearest at 1.52 eV, where ε is 4.0 + 49i across c and −3.5 + 45i along c."]}, "run_times": {"this_property": ["r²SCAN single point with independent-particle optics (6 atoms, 676 k-points, 338-point k-mesh for the optics, 99 bands, k·p interpolation between the k-points): 61 s on 4 vCPUs (AMD EPYC)."]}}